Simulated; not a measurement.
{"formula": "Co3AuSb12", "space_group": "R-3", "property": "band gap", "method": {"name": "HSE06, without phonons or spin–orbit coupling", "program": "dft", "known_error": "In our tests HSE06 and r²SCAN disagreed on which magnets are half-metals, as on Co₂MnSi and Co₂FeSi, and we have no test of one spin's gap against measurement."}, "notes": ["The run keeps the crystal's symmetry, so it could miss a gap that needs orbitals or charges to order.", "HSE06 exaggerates a metal's splitting of the spins, and can make a half-metal of one that really has no such gap, or no moments.", "The remaining notes are on the crystal's structure and ground state.", "r²SCAN puts the magnetic metals Cr, Fe and Co too low in energy beside many of their compounds, so one that has been made can seem unstable, most of all where that element is among its competing phases."], "caution": "Some of these results are doubtful; see the notes after them.", "values": {"band_gap_eV": 0.0, "gap_of_one_spin_eV": 0.69, "sizes_of_the_largest_moments_within_atomic_spheres_μB": {"Co": 1.0}}, "structure": {"cell": {"a": 13.046, "c": 7.914}, "sites": [["Co", "9d", 0.5, 0, 0.5], ["Au", "3b", 0, 0, 0.5], ["Sb", "18f", 0.0073, 0.1833, 0.3224], ["Sb", "18f", 0.0572, 0.7836, 0.115]], "relaxed_in": "r²SCAN+rVV10", "starting_structure": "a calculated one, made by putting other elements into a structure from the Materials Project or the Crystallography Open Database and relaxing it with the learned potential PET-OMat"}, "ground_state": {"method": "r²SCAN+rVV10", "program": "dft", "energy_above_hull_meV_per_atom": 49, "band_gap_eV": 0.0, "band_gap_with_spin_orbit_eV": 0.0, "magnetic_order": "ferromagnetic", "kind_of_order_is_decided_in_this_method": false}, "notes_on_the_results": {"notes": ["It is a half-metal in HSE06: the minority spin has a gap of 0.69 eV, with the Fermi level about 0.4 eV above the gap's lower edge.", "In r²SCAN+rVV10 it isn't a half-metal.", "HSE06's run for the gap ends with other moments than the ground state's: the net moment per formula unit goes from 0.99 to 2.00 μB.", "The remaining notes are on the crystal's structure and ground state.", "The magnetic order is undecided, since the lowest states are too close to rank with confidence. DFT often gives a metal weak moments that the real one lacks, so this one's may not be real."]}, "run_times": {"this_property": ["HSE06 single point with band energies (16 atoms, 54 k-points, bands at 7 k-points, spin-polarised): 3.7 min on 32 vCPUs (Intel Xeon).", "HSE06 single point (16 atoms, 54 k-points, spin-polarised): 1.9 min on 16 vCPUs (Intel Xeon).", "Together these used 2.5 vCPU-hours."]}}